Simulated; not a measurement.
{"formula": "Na2CaUF8", "space_group": "I-4m2", "property": "band gap", "method": {"name": "HSE06, without phonons or spin–orbit coupling", "program": "dft", "known_error": "We have no test on such magnets, and in our tests on four magnetic dioxides of actinides HSE06 missed the measured gap by 0.3 eV on average."}, "notes": ["Spin–orbit coupling, which is left out, splits a partly filled f shell, and may change this gap markedly.", "Coordinates of k are in the reciprocal axes of the conventional cell.", "The remaining notes are on the crystal's structure and ground state.", "The ground state's moments on uranium are the spins alone, without the orbital moments that spin–orbit coupling brings. The real moments on uranium, and their order, may be quite different, or they may vanish.", "An order of f orbitals can distort a crystal far more here than it really does.", "r²SCAN+U can choose the wrong magnetic order, or give one to a crystal that really has none."], "caution": "The crystal's structure or ground state is in some doubt; see the notes after the results.", "values": {"band_gap_eV": 3.52, "gap_type": "direct", "valence_top_at": "zone-boundary point k = (0.5, 0, 0.5)", "conduction_bottom_at": "zone-boundary point k = (0.5, 0, 0.5)", "least_direct_gap_eV": 3.52, "band_gap_with_spin_orbit_eV": null, "sizes_of_the_largest_moments_within_atomic_spheres_μB": {"U": 1.71}}, "structure": {"cell": {"a": 5.473, "c": 10.9}, "sites": [["Na", "2a", 0, 0, 0], ["Na", "2c", 0, 0.5, 0.25], ["Ca", "2b", 0, 0, 0.5], ["U", "2d", 0, 0.5, 0.75], ["F", "16j", 0.2363, 0.2551, 0.6275]], "relaxed_in": "r²SCAN+U (U = 1 eV on uranium)", "starting_structure": "a calculated one from the Alexandria database"}, "ground_state": {"method": "r²SCAN+U", "program": "dft", "energy_above_hull_meV_per_atom": 9, "band_gap_eV": 1.92, "band_gap_with_spin_orbit_eV": 1.73, "magnetic_order": "ferromagnetic", "kind_of_order_is_decided_in_this_method": false}, "notes_on_the_results": {"notes": ["Both edges belong to the majority spin.", "The valence bands are as high at the zone-boundary point k = (0.5, 0.5, 0), to within 0.01 eV.", "HSE06 with spin–orbit coupling isn't set up here for magnets. The change that the coupling makes in r²SCAN+U would leave a gap of 3.32 eV, but what it does to this partly filled shell there needn't hold in HSE06.", "The remaining notes are on the crystal's structure and ground state.", "The magnetic order is undecided, since the lowest states are too close to rank with confidence.", "An order of the f orbitals strains the crystal by up to 1.1% and shifts atoms by up to 0.03 Å, which is averaged out in the structure that is given."]}, "run_times": {"this_property": ["HSE06 single point with band energies, 2 runs (12 atoms, 50 k-points, bands at 5 k-points, spin-polarised): 2.2 to 4.3 min each on 16 vCPUs (AMD EPYC).", "PBEsol+U single point, 2 runs (12 atoms, 16 k-points, spin-polarised): 9 to 14 s each on 4 vCPUs (Intel Xeon).", "PBEsol+U search for the lowest filling of the orbitals (12 atoms, 16 k-points, spin-polarised, light settings): 31 s on 4 vCPUs (Intel Xeon).", "Together these used 1.8 vCPU-hours."]}}